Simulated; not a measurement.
{"formula": "C13H18O2S5", "space_group": "C2/c", "property": "electric field gradients and quadrupole couplings", "method": {"name": "r²SCAN+rVV10", "program": "dft", "known_error": "In our tests on 74 crystals, 83 quadrupole couplings of various elements lay typically 10% from the measured ones, and within 25% four times in five, though small ones can be far off."}, "notes": ["The gradients are for atoms at rest. Vzz is the tensor's principal value of largest size. A coupling is the size of eQVzz/h, for the isotope's tabulated quadrupole moment Q (Stone, IAEA, INDC(NDS)-0833, 2021). A site's number counts its element's sites in the structure's order.", "Our tests had no ²H. Where water or a CH₃, NH₃ or NH₄ group turns, a measured coupling is an average, and can be far smaller.", "The remaining notes are on the crystal's structure and ground state.", "In a crystal of molecules, the gap in r²SCAN+rVV10 was typically 35 to 45% narrower than by G₀W₀ in our tests."], "caution": "Some of these results are doubtful; see the notes after them.", "structure": {"cell": {"a": 23.548, "b": 8.858, "c": 7.832, "beta": 95.57}, "sites": [["C", "4e", 0, 0.161, 0.25], ["C", "8f", 0.0262, 0.4458, 0.2195], ["C", "8f", 0.1332, 0.422, 0.7392], ["C", "8f", 0.1489, 0.1709, 0.5903], ["C", "8f", 0.1745, 0.2091, 0.9046], ["C", "8f", 0.1716, 0.2846, 0.727], ["C", "8f", 0.2307, 0.3418, 0.6917], ["H", "8f", 0.1073, 0.1253, 0.6145], ["H", "8f", 0.1333, 0.1599, 0.927], ["H", "8f", 0.1461, 0.22, 0.4621], ["H", "8f", 0.1785, 0.0758, 0.5942], ["H", "8f", 0.1872, 0.2891, 1.0074], ["H", "8f", 0.206, 0.1185, 0.9082], ["H", "8f", 0.2286, 0.3974, 0.5668], ["H", "8f", 0.2472, 0.4218, 0.79], ["H", "8f", 0.2398, 0.2533, 0.3087], ["O", "8f", 0.1497, 0.4585, 0.2992], ["S", "4e", 0, 0.9753, 0.25], ["S", "8f", 0.0547, 0.2694, 0.1825], ["S", "8f", 0.0594, 0.3874, 0.6643]], "relaxed_in": "r²SCAN+rVV10", "starting_structure": "a measured one from the Crystallography Open Database"}, "values": {"sites": {"C1": {"Vzz_1e21_V_per_m2": -1.99, "asymmetry": 0.52}, "C2": {"Vzz_1e21_V_per_m2": 1.41, "asymmetry": 0.75}, "C3": {"Vzz_1e21_V_per_m2": 4.04, "asymmetry": 0.81}, "C4": {"Vzz_1e21_V_per_m2": 0.96, "asymmetry": 0.4}, "C5": {"Vzz_1e21_V_per_m2": 1.08, "asymmetry": 0.2}, "C6": {"Vzz_1e21_V_per_m2": 0.99, "asymmetry": 0.5}, "C7": {"Vzz_1e21_V_per_m2": 0.9, "asymmetry": 0.09}, "H1": {"Vzz_1e21_V_per_m2": 2.66, "asymmetry": 0.03, "isotope": "2H", "quadrupole_coupling_size_MHz": 0.184, "highest_NQR_line_MHz": 0.14}, "H2": {"Vzz_1e21_V_per_m2": 2.75, "asymmetry": 0.03, "isotope": "2H", "quadrupole_coupling_size_MHz": 0.19, "highest_NQR_line_MHz": 0.144}, "H3": {"Vzz_1e21_V_per_m2": 2.77, "asymmetry": 0.03, "isotope": "2H", "quadrupole_coupling_size_MHz": 0.191, "highest_NQR_line_MHz": 0.145}, "H4": {"Vzz_1e21_V_per_m2": 2.83, "asymmetry": 0.04, "isotope": "2H", "quadrupole_coupling_size_MHz": 0.196, "highest_NQR_line_MHz": 0.148}, "H5": {"Vzz_1e21_V_per_m2": 2.78, "asymmetry": 0.03, "isotope": "2H", "quadrupole_coupling_size_MHz": 0.192, "highest_NQR_line_MHz": 0.145}, "H6": {"Vzz_1e21_V_per_m2": 2.8, "asymmetry": 0.04, "isotope": "2H", "quadrupole_coupling_size_MHz": 0.193, "highest_NQR_line_MHz": 0.147}, "H7": {"Vzz_1e21_V_per_m2": 2.78, "asymmetry": 0.03, "isotope": "2H", "quadrupole_coupling_size_MHz": 0.192, "highest_NQR_line_MHz": 0.145}, "H8": {"Vzz_1e21_V_per_m2": 2.84, "asymmetry": 0.03, "isotope": "2H", "quadrupole_coupling_size_MHz": 0.196, "highest_NQR_line_MHz": 0.149}, "H9": {"Vzz_1e21_V_per_m2": 2.76, "asymmetry": 0.03, "isotope": "2H", "quadrupole_coupling_size_MHz": 0.191, "highest_NQR_line_MHz": 0.144}, "O": {"Vzz_1e21_V_per_m2": -14.2, "asymmetry": 0.14, "Vzz_axis": "at 86° to its shortest bond (to C)", "isotope": "17O", "quadrupole_coupling_size_MHz": 8.82, "highest_NQR_line_MHz": 2.64}, "S1": {"Vzz_1e21_V_per_m2": -18.9, "asymmetry": 0.92, "isotope": "33S", "quadrupole_coupling_size_MHz": 31.7, "highest_NQR_line_MHz": 18.0}, "S2": {"Vzz_1e21_V_per_m2": 18.5, "asymmetry": 0.69, "isotope": "33S", "quadrupole_coupling_size_MHz": 31.0, "highest_NQR_line_MHz": 16.7}, "S3": {"Vzz_1e21_V_per_m2": 19.7, "asymmetry": 0.92, "isotope": "33S", "quadrupole_coupling_size_MHz": 33.1, "highest_NQR_line_MHz": 18.8}}}, "ground_state": {"method": "r²SCAN+rVV10", "program": "dft", "energy_above_hull_meV_per_atom": 139, "magnetic_order": "none"}, "notes_on_the_results": {"notes": ["Among the atoms of O, Vzz lies along 2 different directions.", "By Löwdin's projections, O's p orbital along the axis of Vzz holds 1.78 electrons, and the two across it 1.46 each on average. These counts move charge from anions to cations, so they compare only between sites with like neighbours, and to about 0.03 electron. In our tests such counts followed large changes of a gradient, but not always those of about 10%.", "Where the asymmetry is near 1, Vzz's sign and axis say little.", "The remaining notes are on the crystal's structure and ground state.", "Its volume ends 8% smaller and its cell's c ends 8% shorter than in the measured structure from which it began. The calculation leaves out thermal and zero-point expansion."]}, "run_times": {"this_property": ["r²SCAN+rVV10 single point with electric field gradients (76 atoms, 60 k-points): 24 s on 16 vCPUs (Intel Xeon).", "r²SCAN+rVV10 single point (76 atoms, 60 k-points): 31 s on 16 vCPUs (AMD EPYC).", "Together these used 15 vCPU-minutes."]}}